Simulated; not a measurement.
{"formula": "MgBeTe2", "space_group": "Pmn2_1", "property": "electronic permittivity and Born charges", "method": {"name": "HSE06 perturbation theory, with the ions held, on the structure from r²SCAN+rVV10", "program": "dft", "known_error": "In our tests of HSE06 on 19 crystals without moments, the electronic permittivity was typically 2% from the measured one, and at worst 35% too low."}, "notes": ["Those differ slightly, which adds to the error of any difference between the runs, and can by itself fail a check.", "The indices and the reflectance, at normal incidence, hold well below the gap and above the vibrations, and the polarisability is by Clausius and Mossotti's relation. A single permittivity is a mean over directions, and the single index and the reflectance follow from the mean electronic permittivity. The principal indices are listed lowest first, and the birefringence is their spread.", "Tensors have x along a and y in the plane of a and b, and a Born tensor is that of the atom at its site's listed position, with a row for each direction of the field. An element's sites are numbered in the structure's order.", "The structure's stability wasn't tested in HSE06.", "The values leave out spin–orbit coupling.", "The remaining notes are on the crystal's structure and ground state.", "The gap in r²SCAN+rVV10 is typically 20 to 30% too narrow, by our tests.", "With spin–orbit coupling a gap in r²SCAN+rVV10 is usually too narrow, so it needn't be nearer the real one than the gap without."], "caution": "Some of these results are doubtful; see the notes after them.", "values": {"electronic_permittivity": 5.89, "refractive_index": 2.43, "principal_refractive_indices": [2.425, 2.426, 2.432], "birefringence": 0.007, "reflectance_below_the_gap": 0.174, "electronic_polarisability_Å3_per_formula_unit": 16.3, "electronic_permittivity_tensor": [[5.89, 0, 0], [0, 5.91, 0], [0, 0, 5.88]], "born_charges_e": [{"site": "Mg", "mean": 1.93, "tensor": [[1.78, 0, 0], [0, 2.05, -0.1], [0, 0.04, 1.96]]}, {"site": "Be", "mean": 1.6, "tensor": [[1.71, 0, 0], [0, 1.57, 0.07], [0, 0.01, 1.52]]}, {"site": "Te1", "mean": -1.66, "tensor": [[-1.83, 0, 0], [0, -1.5, 0.1], [0, -0.02, -1.65]]}, {"site": "Te2", "mean": -1.87, "tensor": [[-1.66, 0, 0], [0, -2.13, -0.14], [0, -0.08, -1.83]]}]}, "structure": {"cell": {"a": 4.21, "b": 8.663, "c": 6.021}, "sites": [["Mg", "2a", 0, 0.1397, 0], ["Be", "2a", 0, 0.6099, 0.0027], ["Te", "2a", 0, 0.3987, 0.2755], ["Te", "2a", 0, 0.8535, 0.2079]], "relaxed_in": "r²SCAN+rVV10", "starting_structure": "a calculated one from the Alexandria database"}, "ground_state": {"method": "r²SCAN+rVV10", "program": "dft", "energy_above_hull_meV_per_atom": 49, "magnetic_order": "none"}, "notes_on_the_results": {"notes": ["The field's k-mesh was a little too coarse. So HSE06's response is corrected by two thirds of the change that r²SCAN shows from that mesh to a converged one, since HSE06's electronic permittivity changed by about that share in our tests. Uncorrected, the mean electronic permittivity is 5.78."]}, "run_times": {"this_property": ["HSE06 single point (8 atoms, 24 k-points): 13 s on 16 vCPUs (AMD EPYC).", "HSE06 DFPT permittivity and Born charges with their ground state (8 atoms, 24 k-points): 8.7 min on 16 vCPUs (AMD EPYC).", "r²SCAN DFPT permittivity and Born charges with their ground state (8 atoms, 24 k-points): 56 s on 4 vCPUs (AMD EPYC).", "r²SCAN DFPT permittivity and Born charges with their ground state (8 atoms, 80 k-points, further k-points of its own for the field's response): 32 s on 16 vCPUs (AMD EPYC).", "Together these used 2.6 vCPU-hours."]}}